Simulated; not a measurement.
{"formula": "Pd2NiAl", "space_group": "Fm-3m", "property": "orbital make-up of the electronic states", "method": {"name": "r²SCAN, with Löwdin's projections of the states", "program": "our DFT code", "known_error": "In our tests on 61 crystals, our DFT code and VASP agreed within 0.05 eV on a centre and 1 point on a share nine times in ten, but another choice of orbitals often changes a share by 10 to 60% of itself, and typically moves a centre by 0.1 eV, or by 0.3 for an early metal's d and 0.7 for a metal's p."}, "notes": ["Our DFT code projects the states on free atoms' orbitals, made orthogonal by Löwdin's method, and our own script averages over energy, so counts and shares are approximate.", "A shell's centre is the mean energy of the middle 80% of its filled states, over all its element's atoms, and its marks are the means around their 10% and 90% points. Its count includes its share of the bonds, so a formally empty shell has one too.", "Energies are from the Fermi level, and states are counted down to −12 eV, or −17 for Al 3p. A shell may have gaps between its marks, so its centre is a mean and needn't be a level. Weight in a distant band can pull a mark far out, and the centre too.", "Densities of states are of both spins, and are converged to about 5%, except beside narrow peaks and in dips. Those at the Fermi level are averaged over about 0.1 eV, so beside a steep edge they take in its tail.", "The rest of the states lies in shells that aren't named, such as most elements' outer s, or in no orbital, as between the atoms. Most metals' empty p shells aren't projected on, so their neighbours' counts and shares take in part of that weight."], "caution": "The crystal's structure or ground state is in some doubt; see the notes after the results.", "values": {"filled_shells": {"Pd 4d": {"electrons_per_atom": 9.4, "centre_eV": -3.66, "lower_mark_eV": -5.4, "upper_mark_eV": -1.5}, "Ni 3d": {"electrons_per_atom": 8.9, "centre_eV": -1.14, "lower_mark_eV": -3.6, "upper_mark_eV": -0.4}, "Al 3p": {"electrons_per_atom": 2.2, "centre_eV": -4.01, "lower_mark_eV": -6.4, "upper_mark_eV": -1.0}}, "states_at_the_fermi_level_per_eV_per_atom": 0.58, "mean_states_per_eV_per_atom_in_ranges_from_the_fermi_level": {"−1.5 to 0 eV": 1.52, "−0.3 to 0 eV": 0.68, "0 to 0.3 eV": 0.51, "0 to 1.5 eV": 0.38}, "shares_at_the_fermi_level_percent": {"Ni 3d": 46, "Pd 4d": 27, "Al 3p": 17, "the rest": 11}, "states_at_the_fermi_level_per_eV_per_atom_of_its_element": {"Pd 4d": 0.31, "Ni 3d": 1.06, "Al 3p": 0.38}}, "structure": {"cell": {"a": 5.977}, "sites": [["Pd", "8c", 0.25, 0.25, 0.25], ["Ni", "4a", 0, 0, 0], ["Al", "4b", 0.5, 0.5, 0.5]], "relaxed_in": "r²SCAN", "starting_structure": "a calculated one from the Alexandria database"}, "ground_state": {"method": "r²SCAN", "program": "our DFT code", "energy_above_hull_meV_per_atom": 91, "magnetic_order": "antiferromagnetic", "kind_of_order_is_decided_in_this_method": false}, "notes_on_the_results": {"notes": ["Within 1.5 eV of the Fermi level the density of states, per eV and atom and averaged over about 0.1 eV, is highest (3.20) at −0.85 eV. It stays above half of that from −1.08 to −0.43 eV. Within 1.5 eV of the Fermi level it is lowest (0.14) at −1.40 eV.", "The remaining notes are on the crystal's structure and ground state.", "The magnetic order is undecided, since the lowest states are too close to rank with confidence. DFT often gives a metal weak moments that the real one lacks, so this one's may not be real."]}, "run_times": {"this_property": ["Our DFT code, r²SCAN single point with density of states (8 atoms, 10×10×10 k-mesh, 18×18×18 k-mesh for the density of states, spin-polarised): 41 s on 16 vCPUs (Intel Xeon)."]}}